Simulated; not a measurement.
{"formula": "LuY3O6", "space_group": "C2", "property": "point defect", "of": {"defect": "interstitial Lu"}, "method": {"name": "r²SCAN supercell at one k-point, searched from several starting structures in PBEsol, corrected for its size, and set against HSE06's band edges", "program": "VASP 6.6.1, with our DFT code for the band edges and the permittivity, and pydefect 0.10.1 for the correction"}, "notes": ["Charges from +3 to −3 were calculated, in a supercell of 80 atoms whose images lie 10.5 Å apart. There, at one mean-value k-point, away from Γ, VASP relaxed 20 defect structures with PBEsol, and then, with r²SCAN, the best at each charge that the defect held. A relaxation stops, often at its first step in the second functional, once it is predicted to gain under 4 meV more in the first or 8 meV in the second, and that gain is counted. One that runs out of steps may have up to 50 meV left. The size correction (after Kumagai and Oba) uses a static permittivity of 12.7 to 12.9 by axis.", "The remaining notes are on the crystal's structure and ground state.", "The gap in r²SCAN is typically 20 to 30% too narrow, by our tests."], "caution": "Some of these results are doubtful; see the notes after them.", "structure": {"cell": {"a": 14.913, "b": 10.548, "c": 10.543, "beta": 134.99}, "sites": [["Lu", "2a", 0, 0, 0], ["Lu", "2a", 0, 0.498, 0], ["Lu", "4c", 0.249, 0.2819, 0.2166], ["Y", "2b", 0, 0.0636, 0.5], ["Y", "2b", 0, 0.5656, 0.5], ["Y", "4c", 0.0009, 0.2808, 0.2478], ["Y", "4c", 0.0005, 0.7827, 0.7504], ["Y", "4c", 0.2174, 0.5319, 0.4671], ["Y", "4c", 0.2187, 0.0319, 0.969], ["Y", "4c", 0.249, 0.7819, 0.2809], ["O", "4c", 0.0959, 0.6501, 0.2038], ["O", "4c", 0.0981, 0.4119, 0.4879], ["O", "4c", 0.0995, 0.1517, 0.995], ["O", "4c", 0.1017, 0.9104, 0.7087], ["O", "4c", 0.128, 0.9249, 0.2778], ["O", "4c", 0.1285, 0.423, 0.9793], ["O", "4c", 0.1301, 0.1409, 0.4787], ["O", "4c", 0.1305, 0.6427, 0.7814], ["O", "4c", 0.1395, 0.8818, 0.0202], ["O", "4c", 0.1409, 0.1842, 0.7626], ["O", "4c", 0.1417, 0.3798, 0.2587], ["O", "4c", 0.1432, 0.6863, 0.5239]], "relaxed_in": "r²SCAN", "starting_structure": "a guess, made by putting other elements into another crystal's structure, and relaxing or resizing it with learned potentials"}, "values": {"host_band_gap_eV": 5.59, "stable_charges": [3, 2, 0], "further_charges_may_be_stable": true, "transition_levels": [{"charges": "+3/+2", "above_valence_band_eV": 3.97, "below_conduction_band_eV": 1.62}, {"charges": "+2/0", "above_valence_band_eV": 4.45, "below_conduction_band_eV": 1.14}], "formation_energy_with_fermi_level_at_valence_band_top_eV": {"+3": -8.32, "+2": -4.35, "+1": 0.14, "0": 4.54}, "formation_energy_with_fermi_level_in_mid_gap_eV": 0.06, "growth_for_these_energies": {"favours_the_defect": "most", "chemical_potentials_from_elements_at_0_K_eV": {"Lu": 0.0}, "in_equilibrium_with": ["elemental Lu"]}, "opposite_growth": {"chemical_potentials_from_elements_at_0_K_eV": {"Lu": -8.0}, "in_equilibrium_with": ["O₂ gas at 1000 K and 1 bar", "solid Lu₂O₃ from the Materials Project"], "adds_to_formation_energy_eV": 8.0}, "unpaired_electrons": {"+3": 0, "+2": 1, "0": 1}, "capture_of_a_carrier": {"charge_before": 2, "captures": "hole", "zero_phonon_line_eV": 3.97, "relaxation_energy_eV": 0.9, "mean_phonon_energy_meV": 52, "huang_rhys_factor": 17.5, "classical_barrier_to_nonradiative_capture_eV": 2.61, "emission_peak_if_radiative_eV": 3.07, "emission_width_at_300_K_eV": 0.58}}, "ground_state": {"method": "r²SCAN", "program": "our DFT code", "energy_above_hull_meV_per_atom": 2, "magnetic_order": "none"}, "notes_on_the_results": {"notes": ["Aligned by the mean electrostatic potential, HSE06's valence-band top lies 0.84 eV below r²SCAN's, and its conduction-band bottom 0.24 eV above r²SCAN's, whose gap is 4.51 eV with the supercell's settings. Unless it is said below, a deep level stays put while those edges move, so its depth changes by that edge's shift.", "The level (+2/0) takes more than one electron at once, but there the charge +1 lies 0.05 eV higher, so near that a negative U isn't shown.", "At a charge of +3, it has 6 O at 2.16 to 2.32 Å. At a charge of +2, with one unpaired electron and 51% of the atoms' spin on one Y, it has 6 O at 2.17 to 2.37 Å, and one Y atom has moved 0.7 Å away from it. At a charge of 0, with one unpaired electron and 40% of the atoms' spin on three Y, it has 6 O at 2.16 to 2.31 Å. At a charge of −2, with one unpaired electron and 61% of the atoms' spin on seven Y and one Lu, it has 6 O at 2.18 to 2.28 Å.", "These energies put the crystal 2 meV per atom above its competing phases of other formulas, which is within the functional's error, so it is taken as level with them, which narrows the chemical potentials' range or fixes them.", "At a charge of +2 the defect can capture a hole from the valence-band top, which frees 3.97 eV. The atoms then move, by 2.9 amu^½ Å in mass-weighted distance, and give 0.90 eV to phonons, so the emission peaks at 3.07 eV. Of that relaxation, 0.20 eV is the correction for the cell's size, mostly for the ions' polarisation beyond it. The motion and its forces are only those within the cell. By the forces that set off that motion, the phonons' mean energy is 52 meV, and so the Huang–Rhys factor is 17. That makes the band 0.51 eV wide at half its height in the cold, and 0.58 eV at 300 K. The two states' parabolas cross 2.6 eV up, which is the classical barrier to capture without light. Any error in HSE06's gap passes into these energies. Stiff modes rule the phonons' mean energy, so the Huang–Rhys factor is a lower bound. The hole is taken from its band's edge, though by this method it first traps itself in this crystal, by 0.49 eV, which would lower the zero-phonon line by as much. In our tests in GaN, this method's emission peaks were 0.15 to 0.9 eV too low.", "The spin isn't settled, since with three unpaired electrons the charge of −2 lies only about 0.01 eV higher than with one.", "At a charge of −2, but for the move of the conduction-band bottom to HSE06's, electrons are bound hardly more deeply than in the perfect crystal, if at all, and may lie on the host. So that charge isn't counted. Whether a charge more negative than 0 is stable isn't known, since that turns on an energy that this method can't give.", "These numbers aren't settled, and are only for information. With the Fermi level at the valence-band top, the formation energy came out at 9.65 eV at a charge of −1, 14.74 eV at −2 and 20.94 eV at −3. Counted from the valence-band top, the runs put the level (0/−2) at 5.10 eV.", "O₂ is taken as no richer than at 1000 K and 1 bar, and all else is at 0 K. With the Fermi level less than 2.77 eV above the valence-band top its energy is below zero, so it would form until it had pushed the Fermi level back.", "The size correction reaches 1.6 eV, so the energy at a charge of +3 is less sure. Each charge's spin was chosen at a k-point that splits degenerate levels, and in PBEsol unless another came close there, so a higher one may be the true one. Only its likeliest places were calculated, so a lower one may have been missed. Only the nearest neighbours are listed, so longer bonds may be left out. HSE06 often makes so wide a gap too narrow, by a few tenths of an eV or, in the widest, by over 2 eV, so levels may lie further from one edge or both than is given, and one just inside the true gap may be missed. The edges' error also passes into the formation energies of charged states, and of those with a shallow or localised carrier."], "on_the_method": {"known_error": "This sort of defect wasn't checked systematically, but donors' levels deeper than 0.1 eV were 0.4 eV from measured ones on average, and anion vacancies' 0.6 eV; formation energies were 0.5 eV off for Schottky and Frenkel pairs, nearly all in halides, and a like calculation of neutral oxygen vacancies was 0.8 eV off."}}, "run_times": {"this_property": ["Our DFT code, r²SCAN single point (40 atoms, 24 k-points): 16 s on 16 vCPUs (AMD EPYC).", "Our DFT code, HSE06 single point with band energies (40 atoms, 2×2×2 k-mesh, bands at 2 k-points): 5.1 min on 16 vCPUs (AMD EPYC).", "Our DFT code, r²SCAN single point with band energies (40 atoms, 32 k-points, bands at 4 k-points): 25 s on 16 vCPUs (AMD EPYC).", "Our DFT code, r²SCAN DFPT Γ-point phonons, permittivity and Born charges with their ground state (40 atoms, 24 k-points, further k-points of its own for the field's response): 5.0 min on 16 vCPUs (AMD EPYC).", "pydefect, finite-size charge corrections, 28 runs: 2 to 3 s each on 4 vCPUs, summing to 64 s.", "Its runs, timed or not, include those on the perfect crystal, and any on an element, but not those behind its hull of competing phases."]}}